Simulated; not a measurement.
{"formula": "CuAl2", "space_group": "I4/mcm", "property": "relaxed structure and ground state", "method": {"name": "BLYP", "program": "dft", "in_general": "The crystal is relaxed with density functional theory in a plane-wave PAW code, using BLYP, a GGA functional, with spin. DFT starts from a learned potential's guess (PET-MAD or PET-OMat) where that lies near the starting structure, and from the starting structure too where the guess goes far. A few collinear magnetic orders are tried wherever a moment survives, and the relaxation keeps the starting symmetry unless such an order lowers it. All this is at 0 K, for perfectly ordered crystals, without zero-point energy, spin–orbit coupling, a Hubbard U or long-range dispersion forces."}, "values": {"volume_Å3_per_atom": 15.62, "density_g_per_cm3": 4.16, "formation_energy_eV_per_atom": -0.181, "band_gap_eV": 0.0, "magnetic_order": "none"}, "structure": {"cell": {"a": 6.128, "c": 4.992}, "sites": [["Cu", "4a", 0, 0, 0.25], ["Al", "8h", 0.1578, 0.6578, 0]], "relaxed_in": "BLYP", "starting_structure": "a measured one from the Crystallography Open Database", "before_relaxation": {"space_group": "I4/mcm", "cell": {"a": 6.067, "c": 4.877}, "sites": [["Cu", "4a", 0, 0, 0.25], ["Al", "8h", 0.1581, 0.6581, 0]]}}, "measured": ["Measured at an unlisted temperature: a = 6.067 Å and c = 4.877 Å (Meetsma et al., Journal of Solid State Chemistry, 1989; COD 9012196). The relaxed volume is 4.4% larger. In the measured cell, the relaxed fractional coordinates put every atom within 0.01 Å of its measured place."], "notes_on_the_results": {"notes": ["Relaxed CuAl₂: space group I4/mcm, 6 atoms in the primitive cell, 15.62 Å³ per atom, 4.16 g/cm³", "Neighbours: Cu has 2 Cu at 2.50 Å and 8 Al at 2.62 Å. Al has 4 Cu at 2.62 Å and 7 Al (1 at 2.73, 2 at 2.96 and 4 at 3.16 Å).", "Formation energy: −0.181 eV per atom, from fcc Cu (space group Fm-3m) and fcc Al (space group Fm-3m).", "Magnetism: no moments. No lower state came from starting with parallel spins.", "Band gap (BLYP): none, so it is a metal. The density of states at the Fermi level, averaged over about 0.1 eV, is 0.35 per eV per atom."]}, "run_times": {"this_calculation": ["BLYP single point, 5 runs (6 atoms): from 3 s (7×7×7 k-mesh, spin-polarised, light settings) to 5 s (96 k-points, spin-polarised) on 4 vCPUs, summing to 19 s.", "BLYP relaxation, 2 runs (6 atoms): 9 s (8×8×8 k-mesh, 7 steps) and 12 s (10×10×10 k-mesh, 6 steps) on 4 vCPUs (Intel Xeon).", "BLYP single point with band energies (6 atoms, 8×8×8 k-mesh, bands at 216 k-points): 5 s on 4 vCPUs (AMD EPYC).", "Together these used 3.0 vCPU-minutes."]}}